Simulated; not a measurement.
{"film": "amorphous In–Ga–Zn oxide (In:Ga:Zn = 1:1:2)", "atoms_in_a_cell": {"In": 18, "Ga": 18, "Zn": 36, "O": 90}, "method": "Plane-wave PAW calculations in our DFT code, on periodic amorphous cells of about 72 metal atoms, which a learned potential quenched and r²SCAN relaxed. The other methods are single points there, and the nuclei are at rest. DD-PBE0 has 1/ε∞ of exact exchange, and HISS is a double range-separated hybrid. DD-RSH-CAM has Thomas and Fermi's range here, counting the d shells, which isn't fitted to ε(q) as the published method's is. In the gaps that share is 0.28 and that range 1.28 Å⁻¹, while for ε∞ DD-PBE0's share is 1.11 over r²SCAN's ε∞ of the cell. The structures are from the one k-point (¼, ¼, ¼), and the levels and masses from a 2×2×2 mesh that includes Γ. Permittivities are by perturbation theory, with the field on a shifted 2×2×2 mesh. The middle of the smooth cutoff is at 540 eV, or 510 in the hybrids and 570 in TASK, and the ageing's trials were at 330.", "film's_making": "The film is modelled by 8 cubic, periodic and stoichiometric cells of 162 atoms, with no surface and no hydrogen of their own. A learned potential cooled each from a melt, at 30 K/ps from 1,900 to 700 K, at no pressure. Most compositions were cooled more slowly, but those like this one then tend to crystallise. r²SCAN relaxed the cells to zero pressure, though a cube keeps a shear stress of about 1 GPa, and aged them: it put a vacancy (neutral, and +2) or a proton at each O, or a hydride beside each metal atom, relaxed, undid that and relaxed again, and kept any form that was over 0.04 eV lower with no O–O or metal–metal bond. A wider search can still find lower ones. A sputtered or ALD film isn't made so, and its structure may differ.", "definitions": "The gap is from the highest filled level to the lowest empty one. The former is a localised tail state, so it isn't a Tauc gap. An edge's zero is the electrostatic potential within 0.5 Å of the O nuclei, less the free atom's, as a mean. It depends on the PAW datasets, so only changes between films in one method mean anything. Those aren't band offsets, since the zero moves with O's neighbours, as a core level does. The mass is the mean of three at the conduction band's minimum, with no carriers. The ions' part is harmonic and at fixed strain, and one soft mode can raise it greatly, so a film's is its cells' median. A metal atom is bonded to each O within 2.65 Å for In, 2.4 for Ga and 2.5 for Zn. The number of atoms that a state is spread over is the inverse of the sum of their shares' squares. Bragg strength is the mean of the three largest |⟨exp(ik·r)⟩|², and crystal-like atoms are counted by Steinhardt's q₆, each for the more ordered of the cations and the anions. A cell that passed 0.35 or 25% was dropped.", "known_errors": "In one cell of InGaZnO₄, Γ alone gave gaps within 0.05 eV (1.1%) of this mesh's in r²SCAN, TASK, HSE06, PBE0, DD-RSH-CAM and G₀W₀, and finer meshes raised r²SCAN's ε∞ by 0.4%. G₀W₀'s gap there, at Γ, was 21% wider from HSE06 than from r²SCAN. Before any ageing, eight cells of InGaZnO₄ that were three times as large had mean gaps at Γ 11 ± 4% narrower in r²SCAN and 7 ± 2% in HSE06 than eight of this size (with standard errors). So the gap isn't converged in size, probably since a larger cell holds a deeper tail state. In r²SCAN those cells were 1.3 ± 0.8% denser, and their mean bonds 0.1 to 0.2% longer. For ten cells drawn at random across the films, r²SCAN in VASP (at 600 eV, with its own PAW datasets) gave gaps at Γ 1.2 to 2.7% narrower than our DFT code's, and pressures of 0.8 to 1.1 GPa, which our DFT code's stiffnesses turn into 0.8 to 1.2% more volume. With harder datasets, at 750 eV and Γ alone, one of them had −0.6 GPa.", "lab_check": "Against measured films, r²SCAN's densities of InGaZnO₄, In₂O₃ and Ga₂O₃ were 2.3% off and the peaks of six bond lengths 0.9% (root mean squares), within our bars of 5 and 2%. Ten measured gaps, of eight compositions from In:Ga:Zn 1:0:1 to Ga₂O₃, were compared with the nearest of ours. On average HSE06's were 21% too narrow, which misses our bar of 15%, r²SCAN's 56%, TASK's 25% and those of G₀W₀ on r²SCAN 6%, while HISS's were 8% too wide, DD-PBE0's 9% and DD-RSH-CAM's 34%. A measured gap is an extrapolated onset, which leaves out the tail states that set these. HSE06's changes with composition were off by 18% of the measured changes (0.14 eV), within our bar of 50%. With no bar set, for InGaZnO₄ and Ga₂O₃ the root of DD-PBE0's ε∞ was 3 to 5% under the refractive index at 620 to 980 nm, and that ε∞ with the ions' part was 1 and 10% over the static permittivity. The masses and edges weren't checked.", "cell": 3, "structure_in_r²SCAN": {"cube's_side_Å": 12.6079, "positions_Å": ["In 10.963 1.918 8.633", "In 0.006 3.230 6.127", "In 2.203 1.467 7.908", "In 0.438 6.868 5.983", "In 0.413 11.481 8.697", "In 6.974 6.070 8.472", "In 2.543 1.067 1.002", "In 5.899 4.969 5.029", "In 10.571 1.709 3.735", "In 3.250 6.541 9.628", "In 9.739 7.836 0.610", "In 8.800 6.389 6.056", "In 7.746 8.278 3.744", "In 1.048 3.232 2.694", "In 8.843 3.087 6.485", "In 3.164 9.947 8.901", "In 4.564 3.610 1.805", "In 4.495 7.948 6.400", "Ga 5.223 8.694 11.310", "Ga 11.178 9.865 10.959", "Ga 2.034 4.486 12.144", "Ga 9.460 11.266 8.770", "Ga 6.157 6.492 0.964", "Ga 10.749 3.836 1.427", "Ga 1.752 0.451 4.483", "Ga 4.889 0.336 3.143", "Ga 0.270 6.328 1.458", "Ga 4.740 7.721 3.313", "Ga 12.458 9.817 1.234", "Ga 8.479 0.631 1.346", "Ga 1.434 11.389 11.809", "Ga 4.221 11.945 7.017", "Ga 12.185 11.267 3.896", "Ga 11.392 3.831 11.179", "Ga 10.937 8.270 3.793", "Ga 5.600 5.085 11.030", "Zn 1.595 8.261 3.418", "Zn 3.770 3.242 9.763", "Zn 9.052 10.964 12.582", "Zn 9.513 1.083 11.074", "Zn 3.082 4.879 6.950", "Zn 7.758 3.147 9.500", "Zn 2.610 5.378 4.200", "Zn 9.172 5.586 10.996", "Zn 8.118 8.939 10.957", "Zn 0.918 4.547 9.173", "Zn 7.304 12.508 6.722", "Zn 9.803 9.962 6.103", "Zn 0.466 7.949 8.714", "Zn 10.709 12.596 6.249", "Zn 7.349 2.282 3.409", "Zn 3.752 0.035 10.328", "Zn 10.251 7.953 8.623", "Zn 6.704 10.031 1.479", "Zn 5.342 11.965 0.223", "Zn 7.241 9.401 8.039", "Zn 6.038 1.999 11.256", "Zn 3.441 10.205 1.286", "Zn 0.742 1.612 10.736", "Zn 10.878 4.973 4.256", "Zn 5.581 2.494 7.497", "Zn 7.825 3.635 0.106", "Zn 6.317 11.515 9.783", "Zn 7.996 4.971 2.768", "Zn 1.865 10.139 6.122", "Zn 3.570 2.452 5.189", "Zn 11.689 0.391 0.931", "Zn 8.152 11.906 4.008", "Zn 5.599 10.620 4.364", "Zn 3.003 6.763 1.314", "Zn 10.637 5.120 8.150", "Zn 12.162 6.739 11.049", "O 5.570 0.162 11.068", "O 6.484 9.435 10.138", "O 6.600 0.572 3.715", "O 1.488 9.985 0.417", "O 8.146 9.307 0.327", "O 4.678 11.168 2.626", "O 1.152 6.418 9.759", "O 5.497 8.699 4.682", "O 3.626 0.658 4.457", "O 3.692 8.477 10.281", "O 9.548 8.004 2.623", "O 10.954 9.636 0.169", "O 7.982 2.271 11.239", "O 3.169 6.743 7.503", "O 9.233 8.251 5.264", "O 11.240 9.886 4.655", "O 2.719 1.642 10.153", "O 2.463 3.662 8.323", "O 3.289 11.970 0.101", "O 10.792 1.929 6.520", "O 9.463 10.461 10.539", "O 11.612 8.363 10.014", "O 2.230 11.963 7.263", "O 11.668 6.729 4.445", "O 12.170 3.774 8.072", "O 9.256 9.454 7.953", "O 0.804 0.514 12.417", "O 12.391 11.171 10.743", "O 9.033 6.506 8.184", "O 2.511 3.247 0.831", "O 11.130 11.355 7.707", "O 1.608 1.878 5.795", "O 9.594 0.447 9.258", "O 3.308 8.445 2.357", "O 12.074 3.366 4.147", "O 1.410 5.010 5.780", "O 11.582 6.837 0.275", "O 6.213 3.897 3.244", "O 1.354 11.245 4.522", "O 7.298 1.798 7.050", "O 5.714 11.594 6.005", "O 12.490 8.435 2.455", "O 5.681 2.920 9.462", "O 1.394 1.171 2.768", "O 11.276 2.076 10.760", "O 8.901 2.728 4.449", "O 1.609 6.317 2.801", "O 5.145 5.751 9.337", "O 9.224 7.444 11.242", "O 6.236 7.883 2.186", "O 4.599 11.508 8.838", "O 9.859 0.104 0.105", "O 11.011 5.326 10.176", "O 7.684 5.523 0.905", "O 5.692 3.705 12.345", "O 7.448 5.025 10.341", "O 4.548 1.472 1.684", "O 7.259 4.889 6.688", "O 11.823 0.285 4.651", "O 0.685 3.761 11.087", "O 1.660 6.216 0.090", "O 1.195 9.570 8.102", "O 11.325 2.115 1.786", "O 3.465 4.805 10.990", "O 4.590 5.754 1.695", "O 12.517 4.496 1.476", "O 7.340 10.265 3.359", "O 2.246 11.370 10.160", "O 1.710 8.334 5.297", "O 7.564 11.338 8.360", "O 9.411 0.159 2.865", "O 5.599 6.906 11.856", "O 4.565 3.811 6.174", "O 10.177 4.819 6.089", "O 11.782 6.971 7.595", "O 5.112 9.824 0.150", "O 3.030 3.611 3.523", "O 9.377 3.438 8.536", "O 3.727 9.816 6.861", "O 10.013 4.145 12.377", "O 12.117 11.414 2.069", "O 0.336 1.000 8.809", "O 4.288 6.387 4.617", "O 4.154 1.238 7.205", "O 6.396 7.822 7.391", "O 8.950 11.758 5.799", "O 7.524 6.205 4.281", "O 8.089 2.390 1.556", "O 7.251 11.961 0.765", "O 9.879 4.804 2.665"], "greatest_shear_stress_from_being_held_cubic_GPa": 1.3}, "network_in_r²SCAN": {"percent_of_atoms_by_their_number_of_bonds": {"In": {"4": 6, "5": 61, "6": 33}, "Ga": {"4": 67, "5": 33}, "Zn": {"4": 78, "5": 19, "6": 3}, "O": {"3": 38, "4": 62}}, "bonds'_quartiles_Å": {"In–O": [2.105, 2.141, 2.202], "Ga–O": [1.841, 1.862, 1.912], "Zn–O": [1.946, 1.999, 2.061]}, "percent_of_linked_polyhedra_that_share": {"a corner": 84, "an edge": 16, "a face": 0}, "radius_of_a_cell's_widest_void_to_the_nuclei_Å": 2.4, "Bragg_strength": 0.28, "percent_of_crystal-like_atoms": 3, "mean_Bader_charges_e": {"In": 1.93, "Ga": 1.93, "Zn": 1.31, "O": -1.3}}, "edge_states_in_HSE06": {"highest_filled": {"atoms_that_it_is_spread_over": 10, "percent_on": {"In": 1, "Ga": 1, "Zn": 11, "O": 86}}, "lowest_empty": {"atoms_that_it_is_spread_over": 139, "percent_on": {"In": 19, "Ga": 9, "Zn": 22, "O": 50}}}, "warnings_on_these_values": ["permittivities: soft_polar_mode"], "values": {"gap, in eV": {"r²SCAN": 1.28, "TASK": 2.23, "HSE06": 2.4, "HISS": 3.33, "DD-PBE0": 3.38, "DD-RSH-CAM": 4.2, "G₀W₀ on r²SCAN": 2.81}, "valence edge against a reference at the O atoms, in eV": {"r²SCAN": -10.08, "TASK": -10.59, "HSE06": -10.91, "HISS": -11.94, "DD-PBE0": -11.54, "DD-RSH-CAM": -12.38}, "conduction edge against a reference at the O atoms, in eV": {"r²SCAN": -8.8, "TASK": -8.36, "HSE06": -8.51, "HISS": -8.61, "DD-PBE0": -8.16, "DD-RSH-CAM": -8.18}, "electron's effective mass, in m₀": {"r²SCAN": 0.228, "TASK": 0.289, "HSE06": 0.259}, "optical permittivity ε∞": {"r²SCAN": 4.15, "DD-PBE0": 3.71}, "ions' part of the static permittivity": {"r²SCAN": 10.3}, "density, in g/cm³": {"r²SCAN": 5.9}, "mean In–O bond, in Å": {"r²SCAN": 2.164}, "mean Ga–O bond, in Å": {"r²SCAN": 1.899}, "mean Zn–O bond, in Å": {"r²SCAN": 2.016}, "mean number of bonds of In": {"r²SCAN": 5.28}, "mean number of bonds of Ga": {"r²SCAN": 4.33}, "mean number of bonds of Zn": {"r²SCAN": 4.25}, "mean number of bonds of O": {"r²SCAN": 3.62}}, "ageing_in_r²SCAN": {"trials": 342, "of_which_lowered_the_cell": 0, "lower_forms_taken": 0, "each_cell's_fall_in_energy_eV": [0.0], "like_trials_afterwards_at_random_sites": 24, "falls_of_over_0.04_eV_in_those": []}, "note_on_the_runs": "A run of the ageing, or of its test, holds dozens to hundreds of relaxations, of which only the longest gives the steps and atoms below. A figure in a warning there is one run's.", "run_times": ["anneals by molecular dynamics, and relaxations with a learned potential, and not DFT, 5 runs (162 atoms): 123 to 1,066 s each on one shared H100.", "r²SCAN relaxation of the atoms and the volume, in our DFT code (162 atoms): 12 s on one H200.", "r²SCAN relaxations that age the cell, in our DFT code, 2 runs (161 to 163 atoms): 108 to 1,217 s each on one H200.", "permittivities by perturbation theory, in r²SCAN and then DD-PBE0, in our DFT code (162 atoms): 162 s on one H200.", "single points in r²SCAN, TASK, HSE06, HISS, DD-PBE0, DD-RSH-CAM, with the search for lower states, in our DFT code (162 atoms): 200 s on one H200.", "G₀W₀ on r²SCAN, in our DFT code (162 atoms): 36 s on one H200.", "effective masses by perturbation theory, in r²SCAN, TASK and HSE06, in our DFT code (162 atoms): 25 s on one H200.", "r²SCAN relaxations that test the cell's ageing, in our DFT code (161 atoms): 93 s on one H200."]}